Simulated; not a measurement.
{"formula": "Rb3Tl3HgCl8", "space_group": "R-3m", "property": "electric field gradients and quadrupole couplings", "method": {"name": "r²SCAN+rVV10", "program": "dft", "known_error": "These runs use's own PAW data, which differ from the ground state's."}, "notes": ["The gradients are for atoms at rest. Vzz is the tensor's principal value of largest size. A coupling is the size of eQVzz/h, for the isotope's tabulated quadrupole moment Q (Stone, IAEA, INDC(NDS)-0833, 2021). A site's number counts its element's sites in the structure's order.", "Spin–orbit coupling is left out, which can move the gradients at and beside Tl and Hg. In our tests it moved some heavy elements' by next to nothing, and Bi's in Bi₂Se₃ by over half.", "We haven't compared a gradient at Tl and Hg with measurement, so the known error doesn't cover it.", "The remaining notes are on the crystal's structure and ground state.", "Without spin–orbit coupling, the gap in r²SCAN+rVV10 of a halide of Tl or Pb is typically about 10% too narrow."], "values": {"sites": {"Rb": {"Vzz_1e21_V_per_m2": 3.21, "asymmetry": 0.61, "isotope": "87Rb", "quadrupole_coupling_size_MHz": 10.4, "highest_NQR_line_MHz": 5.49}, "Tl": {"Vzz_1e21_V_per_m2": 6.27, "asymmetry": 0.62}, "Hg": {"Vzz_1e21_V_per_m2": -0.76, "asymmetry": 0.0, "Vzz_axis": "along c", "isotope": "201Hg", "quadrupole_coupling_size_MHz": 7.16, "highest_NQR_line_MHz": 3.58}, "Cl1": {"Vzz_1e21_V_per_m2": -0.166, "asymmetry": 0.0, "isotope": "35Cl", "quadrupole_coupling_size_MHz": 0.328, "highest_NQR_line_MHz": 0.164}, "Cl2": {"Vzz_1e21_V_per_m2": 7.07, "asymmetry": 0.03, "isotope": "35Cl", "quadrupole_coupling_size_MHz": 14.0, "highest_NQR_line_MHz": 6.98}}}, "structure": {"cell": {"a": 9.086, "c": 21.875}, "sites": [["Rb", "9d", 0.5, 0, 0.5], ["Tl", "9e", 0.5, 0, 0], ["Hg", "3b", 0, 0, 0.5], ["Cl", "6c", 0, 0, 0.2513], ["Cl", "18h", 0.1404, 0.8596, 0.572]], "relaxed_in": "r²SCAN+rVV10", "starting_structure": "a calculated one from the Alexandria database"}, "ground_state": {"method": "r²SCAN+rVV10", "program": "dft", "energy_above_hull_meV_per_atom": 54, "magnetic_order": "none"}, "run_times": {"this_property": ["r²SCAN+rVV10 single point with electric field gradients (15 atoms, 80 k-points): 22 s on 4 vCPUs (Intel Xeon)."]}}